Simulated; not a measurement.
{"formula": "CaAlF5", "space_group": "C2/c", "property": "surface energy and band edges", "of": {"face": "(1 1 0)", "termination": "Ca, with F at 1.23 Å beneath it as cut"}, "method": {"name": "r²SCAN on a slab", "program": "dft"}, "notes": ["The cut isn't flat, but goes round some atoms.", "The cut breaks 21.6 Ca–F (2.21 to 2.50 Å) bonds per nm², for the two new faces together.", "The slab is bare and stoichiometric. A learned potential (PET-OMat) chose its cut and starting positions, from which r²SCAN relaxed it, with its middle held.", "The remaining notes are on the crystal's structure and ground state.", "The gap of a halide in r²SCAN is typically 25 to 35% too narrow, by our tests."], "caution": "Some of these results are doubtful; see the notes after them.", "values": {"surface_energy_J_per_m2": null, "ionisation_energy_eV": null, "electron_affinity_eV": null}, "structure": {"cell": {"a": 8.722, "b": 6.311, "c": 7.324, "beta": 114.95}, "sites": [["Ca", "4e", 0, 0.4553, 0.25], ["Al", "4a", 0, 0, 0], ["F", "4e", 0, 0.0598, 0.25], ["F", "8f", 0.0123, 0.2836, 0.9725], ["F", "8f", 0.2219, 0.0188, 0.6139]], "relaxed_in": "r²SCAN", "starting_structure": "a measured one from the Crystallography Open Database", "slab": {"atoms": 42, "thickness_A": 14.8, "surface_cell": {"a": 5.38, "b": 7.32, "gamma": 110.0}}}, "ground_state": {"method": "r²SCAN", "program": "dft", "energy_above_hull_meV_per_atom": 5, "magnetic_order": "none"}, "notes_on_the_results": {"notes": ["More than 3.5 Å below the face, neighbouring atoms move 0.6 Å against each other as the slab relaxes, so it may no longer be a piece of this crystal. So its figures are unreliable, and none is given as a value."], "on_the_method": {"known_error": "None applies, since it gives no value."}}, "run_times": {"this_property": ["The learned potential PET-OMat, first guess at the structure, which DFT may not use (14 atoms): 13 s on 4 vCPUs (Intel Xeon).", "The learned potential PET-OMat, screening and relaxations of candidate slabs, 3 runs (at most 128 atoms): from 76 s (1 face) to 8.4 min (15 faces) on 16 vCPUs (Intel Xeon), summing to 12 min.", "r²SCAN relaxation in a fixed cell, 7 runs (cell with vacuum): from 30 s (56 atoms, 6 k-points, 5 steps) to 1.8 min (126 atoms, 6 k-points, 5 steps) on 16 vCPUs, summing to 5.9 min.", "r²SCAN single point, 11 runs (cell with vacuum): from 11 s (42 atoms, 6 k-points) to 2.2 min (84 atoms, 8 k-points) on 16 vCPUs, summing to 7.1 min.", "r²SCAN single point, 3 runs (14 atoms): from 9 s (60 k-points) to 20 s (112 k-points) on 4 vCPUs (AMD EPYC), summing to 39 s.", "r²SCAN single point with band energies, 3 runs (cell with vacuum): from 1.8 min (84 atoms, 8 k-points, bands at 22 k-points) to 4.8 min (126 atoms, 8 k-points, bands at 14 k-points) on 16 vCPUs (Intel Xeon), summing to 9.0 min.", "r²SCAN single point with band energies, 2 runs (14 atoms, bands at 1 k-point): 6 s (32 k-points) and 6 s (45 k-points) on 4 vCPUs (AMD EPYC).", "HSE06 single point with band energies (14 atoms, 32 k-points, bands at 2 k-points): 7 s on 16 vCPUs (AMD EPYC).", "HSE06 single point, 3 runs (cell with vacuum): from 63 s (42 atoms, 6 k-points) to 2.7 min (56 atoms, 6 k-points) on 16 vCPUs (Intel Xeon), summing to 5.5 min.", "Together these used 11 vCPU-hours.", "These runs were for 4 cuts of its faces together."]}}